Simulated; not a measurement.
{"subject": "A step of wet etching: the Ge–O bond of Ge(GeH₃)₂(OH)–OGeH₃, attacked in water by HF₂⁻, with 3 further water molecules", "context": "The cluster is a free molecule that stands for one site of germanium's native oxide, with no lattice to hold it. The etchant is met in buffered and dilute HF. Clusters and etchants are crossed systematically, so this needn't be a workable etch, and one step's rate isn't a film's etch rate.", "cluster_smiles": "[OH][Ge:1]([GeH3])([GeH3])[O:2][GeH3]", "etchant_smiles": "[F-:3].F", "numbered_atoms": "1 is the centre, 2 leaves it, and 3 or an atom like it attacks. Protons on N, O, S and halogens are free to move, so the names are of the starting forms.", "total_charge": -1, "method": {"search": "A learned potential (OrbMol-v2), with a correction for the solvent that we fitted to DFT, searched at random for the complexes, intermediates and saddles, with protons passing directly or by way of the other molecules. It kept only paths on which the named etchant breaks the named bond, though a water may bind the centre too, and which leave the cluster's other bonds whole. So an attack by another of the molecules, on another bond or on a capping group may be faster. Most of that search ran on a quicker network that we taught to copy the potential, which then refined the lowest. All structures are closed shells, so no path by way of radicals, or of the solid's own electrons and holes, was searched.", "structures_and_vibrations": "B3LYP-D4 in PySCF, in a C-PCM continuum of water with SMD's radii (but at least 2 Å for metals), then converged the lowest candidates, followed each saddle downhill to both its ends by relaxations in short steps, and gave the vibrations, by differences of its forces. Its basis is def2-SVP on H to F, and def2-TZVP on heavier atoms without the main groups' f functions, with diffuse functions on N, chalcogens and halogens. Every structure, vibration and energy here is from DFT or beyond. ", "energies": "Final energies are single points by PySCF, in the def2-TZVPD basis with density fitting, in SMD's continuum of water at 25 °C, with SMD18's radii for Br and I and at least 2 Å for each metal. Elements past Kr have def2's scalar-relativistic core potentials, and there is no other relativity, no spin–orbit coupling and no counterpoise correction. The second continuum is C-PCM, with 1.2 times the van der Waals radii (1.32 Å for H, and at least 2.4 Å for metals) and no surface tensions. The values in a vacuum are on the same structures. There most ions with two or more negative charges don't bind their last electrons, which only the basis holds in. CCSD(T) is a composite estimate of its basis limit in a vacuum, with ωB97M-V's solvation energy added: Hartree–Fock in quadruple zeta, MP2's correlation extrapolated from triple and quadruple zeta (both by PySCF), and Psi4's DLPNO-CCSD(T) less its local MP2 in triple zeta, with its normal cut-offs, but for a tight one on pairs and looser ones on triples. The bases are jun-cc-pV(n+d)Z for H, B to F and Al to Cl, cc-pwCVnZ for the d block, and aug-cc-pwCVnZ less its highest diffuse shell for the heavier p block, with core potentials from Cu on. The d block's outer cores and the heavier p block's d shells are correlated, and other cores are frozen. On 14 small reactions of ours, the local approximation was 0.014 eV (0.6% of their mean size) from canonical CCSD(T) on average, and at most 0.04 eV (3%), and bound every complex a little too weakly.", "charges_and_bond_orders": "Charges, Wiberg's bond orders (both in intrinsic atomic orbitals) and frontier levels are ωB97M-V's in SMD. Atoms are numbered by their lines in that point's own structure, and angles are in degrees.", "free_energies": "A free energy adds to each method's energy the zero-point and thermal terms of a rigid rotor and harmonic oscillator, with Grimme's free-rotor entropy for soft modes, at 1 mol/L. Each state is the lowest arrangement that was found for it, with no symmetry number or entropy of conformers, so values are for one bond. Changes of conformer and of hydrogen bonds, the moves of protons away from an intermediate's centre or within the reactants' and products' complexes, and a metal's uptake of water are all taken to be fast.", "barriers_and_rates": "The barrier is the largest rise in free energy along the path, from the separate reactants, their complex, or any intermediate that is reached before that rise's top. B3LYP-D4, with estimated thermal terms, judges which minima off the path are so reached. But where such a minimum seemed deep enough to raise the barrier, and its way in lay within about 30 kJ/mol of that top, ωB97M-V at 25 °C settles it for all methods. Every method's barrier is along the path that is lowest by ωB97M-V, which needn't be its own lowest. Rates are Eyring's, with no tunnelling or recrossing. The continuum is that of pure water at 25 °C at every temperature, which is a rough stand-in for a hot or concentrated bath, and its own entropy is counted in the energy. Bringing molecules together costs a gas's entropy here, so a barrier from the separate reactants probably grows too fast with temperature, by roughly 15 kJ/mol in 100 K, and these rates give no reliable activation energy."}, "known_errors": "These calculations missed their check against measurements, in every method. On 31 measured rates of molecules in water, ωB97M-V's barriers are 13 kJ/mol (17%) off on average, which is over a hundredfold in rate. It orders 49 of 53 clearly different pairs of molecules' rates rightly, but its differences are about as far off as the measured ones are large. Against 19 etch rates of Si, Ge and their compounds, each taken as one site's barrier, it's 27 kJ/mol (30%) off, and orders only 16 of 21 clear pairs rightly, so it doesn't predict selectivities. Its 22 activation energies are 30 kJ/mol (51%) too low on average. No molecule tested an oxidation, fluoride's attack on Si, or any bond of Si or Ge but Si–O, and nothing tested HfO₂, ZrO₂, a low-k film or any III–V compound but AlN. In our own tests, three new searches in place of the one, with an earlier and less thorough way of following them up, moved 102 barriers by 4 kJ/mol (6%) on average, 13 of them by over 10, and by at most 26. Converging and vibrating the structures again in a triple-zeta basis on every atom moved 21 smaller cases' barriers by 1.2 kJ/mol (1.4%) on average, and by at most 4. The forces leave out the grid's response. Adding it, on a finer grid, moved 34 structures' free energies by 0.3 kJ/mol on average (0.4% of a typical barrier), and by at most 3.", "separate_reactants": {"about": "The zero of every level is the cluster alone at 1 mol/L, and the etchant together with its waters at 1 mol/L, each in the continuum. The etchant's waters are arranged as in a further search, for forms with fewer hydrogen bonds, whose softer vibrations lower the free energy. ", "cluster": {"centre": "Ge2", "centre's_charge": 0.92, "centre's_neighbours": [{"atoms": "Ge2–O5", "group": "O(Ge), which leaves", "length_ang": 1.813, "bond_order": 0.76, "charge": -0.95, "hydrogen_bonds_accepted": 0}, {"atoms": "Ge2–O1", "group": "OH", "length_ang": 1.835, "bond_order": 0.73, "charge": -0.89, "hydrogen_bonds_accepted": 0, "angle_from_the_leaving_atom": 105}, {"atoms": "Ge2–Ge3", "group": "GeH₃", "length_ang": 2.453, "bond_order": 0.92, "charge": 0.24, "angle_from_the_leaving_atom": 111}, {"atoms": "Ge2–Ge4", "group": "GeH₃", "length_ang": 2.439, "bond_order": 0.94, "charge": 0.28, "angle_from_the_leaving_atom": 105}], "highest_filled_eV": -9.045, "lowest_empty_eV": 0.927}, "etchant_with_its_waters": {"molecules": "HF₂⁻ + 3 H₂O", "highest_filled_eV": -11.33, "imaginary_modes_counted_as_real_per_cm": ["52i"]}}, "mechanism": "associative: the centre takes a new group, and the bond breaks afterwards", "lowest_path_found": [{"point": "the reactants' complex", "molecules": "Ge₄H₁₀O₂ + HF₂⁻ + 3 H₂O", "free_energy_at_25_C_kJ_per_mol": {"ωB97M-V": 27.4, "PBE0-D3(BJ)": 25.3, "r²SCAN-D4": 18.8, "LC-ωPBE-D3(BJ)": 31.3, "ωB97M-V in C-PCM": 28.4}, "energy_without_thermal_terms_by_ωB97M-V_kJ_per_mol": -52.8, "centre": "Ge2", "centre's_charge": 0.9, "centre's_neighbours": [{"atoms": "Ge2–O5", "group": "O(Ge), which leaves", "length_ang": 1.839, "bond_order": 0.69, "charge": -0.9, "hydrogen_bonds_accepted": 2}, {"atoms": "Ge2–O1", "group": "OH", "length_ang": 1.816, "bond_order": 0.77, "charge": -0.85, "hydrogen_bonds_accepted": 1, "angle_from_the_leaving_atom": 103}, {"atoms": "Ge2–Ge3", "group": "GeH₃", "length_ang": 2.449, "bond_order": 0.92, "charge": 0.26, "angle_from_the_leaving_atom": 107}, {"atoms": "Ge2–Ge4", "group": "GeH₃", "length_ang": 2.446, "bond_order": 0.94, "charge": 0.27, "angle_from_the_leaving_atom": 109}]}, {"point": "saddle 1", "what": "Between the two ends of its descents, Ge2–F7 forms and H22 moves from F8 to O5.", "unstable_mode_per_cm": "50i", "that_mode_mostly_changes": ["Ge2–F7"], "free_energy_at_25_C_kJ_per_mol": {"ωB97M-V": 51.5, "PBE0-D3(BJ)": 54.0, "r²SCAN-D4": 47.5, "LC-ωPBE-D3(BJ)": 54.8, "ωB97M-V in C-PCM": 57.1}, "energy_without_thermal_terms_by_ωB97M-V_kJ_per_mol": -23.4, "centre": "Ge2", "centre's_charge": 0.9, "centre's_neighbours": [{"atoms": "Ge2–O5", "group": "O(Ge), which leaves", "length_ang": 1.856, "bond_order": 0.68, "charge": -0.86, "hydrogen_bonds_accepted": 1}, {"atoms": "Ge2–O1", "group": "OH", "length_ang": 1.832, "bond_order": 0.71, "charge": -0.86, "hydrogen_bonds_accepted": 1, "angle_from_the_leaving_atom": 98}, {"atoms": "Ge2–Ge3", "group": "GeH₃", "length_ang": 2.446, "bond_order": 0.93, "charge": 0.26, "angle_from_the_leaving_atom": 103}, {"atoms": "Ge2–Ge4", "group": "GeH₃", "length_ang": 2.448, "bond_order": 0.93, "charge": 0.27, "angle_from_the_leaving_atom": 109}, {"atoms": "Ge2–F7", "group": "F", "length_ang": 2.796, "bond_order": 0.07, "charge": -0.7, "hydrogen_bonds_accepted": 3, "angle_from_the_leaving_atom": 162}], "other_changing_bonds": [{"atoms": "O5–H22", "length_ang": 1.389, "bond_order": 0.27}, {"atoms": "F8–H22", "length_ang": 1.025, "bond_order": 0.54}]}, {"point": "intermediate 1", "what": "an adduct", "molecules": "Ge₄H₁₁O₂F + F⁻ + 3 H₂O", "free_energy_at_25_C_kJ_per_mol": {"ωB97M-V": 40.3, "PBE0-D3(BJ)": 48.4, "r²SCAN-D4": 37.1, "LC-ωPBE-D3(BJ)": 46.2, "ωB97M-V in C-PCM": 43.8}, "energy_without_thermal_terms_by_ωB97M-V_kJ_per_mol": -34.6, "centre": "Ge2", "centre's_charge": 0.92, "centre's_neighbours": [{"atoms": "Ge2–O5", "group": "OH(Ge), which leaves", "length_ang": 2.033, "bond_order": 0.44, "charge": -0.82, "hydrogen_bonds_accepted": 0}, {"atoms": "Ge2–O1", "group": "OH", "length_ang": 1.839, "bond_order": 0.71, "charge": -0.84, "hydrogen_bonds_accepted": 1, "angle_from_the_leaving_atom": 87}, {"atoms": "Ge2–Ge3", "group": "GeH₃", "length_ang": 2.447, "bond_order": 0.93, "charge": 0.26, "angle_from_the_leaving_atom": 95}, {"atoms": "Ge2–Ge4", "group": "GeH₃", "length_ang": 2.443, "bond_order": 0.93, "charge": 0.27, "angle_from_the_leaving_atom": 96}, {"atoms": "Ge2–F7", "group": "F", "length_ang": 2.073, "bond_order": 0.31, "charge": -0.63, "hydrogen_bonds_accepted": 2, "angle_from_the_leaving_atom": 171}]}, {"point": "held point 1", "what": "No clearly lower saddle was found for this part, in which Ge2–O5 breaks. So B3LYP-D4 held that bond at a series of lengths, and relaxed each structure from its neighbour, starting from an arrangement that the learned potential had searched for. All of that scan lies under a minimum with the bond whole, in another arrangement, so this is that minimum, with the bond held. Any barrier between the two arrangements isn't counted.", "scan's_lengths_ang": [2.06, 2.09, 2.24, 2.39, 2.55], "scan's_B3LYP-D4_energies_above_a_minimum_with_the_bond_whole_kJ_per_mol": [-7.6, -9.8, -16.3, -19.4, -21.0], "free_energy_at_25_C_kJ_per_mol": {"ωB97M-V": 38.9, "PBE0-D3(BJ)": 47.1, "r²SCAN-D4": 35.7, "LC-ωPBE-D3(BJ)": 44.8, "ωB97M-V in C-PCM": 42.4}, "energy_without_thermal_terms_by_ωB97M-V_kJ_per_mol": -34.6, "note": "By ωB97M-V, with the thermal terms, it lies under a neighbouring minimum, and so is no barrier from that side.", "centre": "Ge2", "centre's_charge": 0.92, "centre's_neighbours": [{"atoms": "Ge2–O5", "group": "OH(Ge), which leaves", "length_ang": 2.033, "bond_order": 0.44, "charge": -0.82, "hydrogen_bonds_accepted": 0}, {"atoms": "Ge2–O1", "group": "OH", "length_ang": 1.839, "bond_order": 0.71, "charge": -0.84, "hydrogen_bonds_accepted": 1, "angle_from_the_leaving_atom": 87}, {"atoms": "Ge2–Ge3", "group": "GeH₃", "length_ang": 2.447, "bond_order": 0.93, "charge": 0.26, "angle_from_the_leaving_atom": 95}, {"atoms": "Ge2–Ge4", "group": "GeH₃", "length_ang": 2.443, "bond_order": 0.93, "charge": 0.27, "angle_from_the_leaving_atom": 96}, {"atoms": "Ge2–F7", "group": "F", "length_ang": 2.073, "bond_order": 0.31, "charge": -0.63, "hydrogen_bonds_accepted": 2, "angle_from_the_leaving_atom": 171}]}, {"point": "the products' complex", "molecules": "Ge₃H₇OF + GeH₄O + F⁻ + 3 H₂O", "free_energy_at_25_C_kJ_per_mol": {"ωB97M-V": 34.8, "PBE0-D3(BJ)": 33.8, "r²SCAN-D4": 28.4, "LC-ωPBE-D3(BJ)": 40.1, "ωB97M-V in C-PCM": 38.6}, "energy_without_thermal_terms_by_ωB97M-V_kJ_per_mol": -52.0, "centre": "Ge2", "centre's_charge": 0.96, "centre's_neighbours": [{"atoms": "Ge2–O5", "group": "OH(Ge), which leaves", "length_ang": 4.283, "bond_order": 0, "charge": -0.87, "hydrogen_bonds_accepted": 1}, {"atoms": "Ge2–O1", "group": "OH", "length_ang": 1.799, "bond_order": 0.81, "charge": -0.86, "hydrogen_bonds_accepted": 1}, {"atoms": "Ge2–Ge3", "group": "GeH₃", "length_ang": 2.449, "bond_order": 0.94, "charge": 0.27}, {"atoms": "Ge2–Ge4", "group": "GeH₃", "length_ang": 2.452, "bond_order": 0.93, "charge": 0.26}, {"atoms": "Ge2–F8", "group": "F", "length_ang": 1.831, "bond_order": 0.56, "charge": -0.62, "hydrogen_bonds_accepted": 0}]}], "barrier": {"at_25_C_kJ_per_mol": {"ωB97M-V": 51.5, "PBE0-D3(BJ)": 54.0, "r²SCAN-D4": 47.5, "LC-ωPBE-D3(BJ)": 54.8, "ωB97M-V in C-PCM": 57.1}, "range_over_the_methods_kJ_per_mol": 9.6, "that_range_as_percent_of_ωB97M-V's_barrier": 19, "by_ωB97M-V_it_runs": "from the separate reactants to saddle 1", "its_parts_by_ωB97M-V_kJ_per_mol": {"energy_in_a_vacuum": -45.9, "the_continuum": 22.5, "zero_point_energy": 10.5, "thermal_enthalpy": -4.2, "minus_T_times_entropy": 68.6}, "the_same_rise_by_the_structures'_B3LYP-D4_kJ_per_mol": 49.9}, "rates": [{"celsius": 25, "barrier_by_ωB97M-V_kJ_per_mol": 51.5, "log10_of_the_rate_per_second_with_1_mol_per_L_of_etchant": {"ωB97M-V": 3.8, "PBE0-D3(BJ)": 3.3, "r²SCAN-D4": 4.5, "LC-ωPBE-D3(BJ)": 3.2, "ωB97M-V in C-PCM": 2.8}, "log10_of_the_dilute_rate_constant_from_the_separate_reactants_by_ωB97M-V_L_per_mol_s": 3.8}, {"celsius": 80, "barrier_by_ωB97M-V_kJ_per_mol": 63.7, "log10_of_the_rate_per_second_with_1_mol_per_L_of_etchant": {"ωB97M-V": 3.4, "PBE0-D3(BJ)": 3.1, "r²SCAN-D4": 4.0, "LC-ωPBE-D3(BJ)": 2.9, "ωB97M-V in C-PCM": 2.6}}], "ways_into_side_wells": [{"from": "the reactants' complex", "to": "an adduct", "point": "saddle 2", "what": "Between the two ends of its descents, Ge2–F7 forms and H12 moves from F7 to O1.", "unstable_mode_per_cm": "78i", "that_mode_mostly_changes": ["F7–H12", "Ge2–F7"], "free_energy_at_25_C_kJ_per_mol": {"ωB97M-V": 60.9, "PBE0-D3(BJ)": 64.6, "r²SCAN-D4": 53.2, "LC-ωPBE-D3(BJ)": 67.3, "ωB97M-V in C-PCM": 59.6}, "energy_without_thermal_terms_by_ωB97M-V_kJ_per_mol": -21.1, "centre": "Ge2", "centre's_charge": 0.9, "centre's_neighbours": [{"atoms": "Ge2–O5", "group": "O(Ge), which leaves", "length_ang": 1.846, "bond_order": 0.69, "charge": -0.93, "hydrogen_bonds_accepted": 1}, {"atoms": "Ge2–O1", "group": "OH₂", "length_ang": 1.921, "bond_order": 0.56, "charge": -0.71, "hydrogen_bonds_accepted": 0, "angle_from_the_leaving_atom": 94}, {"atoms": "Ge2–Ge3", "group": "GeH₃", "length_ang": 2.437, "bond_order": 0.94, "charge": 0.29, "angle_from_the_leaving_atom": 108}, {"atoms": "Ge2–Ge4", "group": "GeH₃", "length_ang": 2.436, "bond_order": 0.94, "charge": 0.28, "angle_from_the_leaving_atom": 102}, {"atoms": "Ge2–F7", "group": "F", "length_ang": 2.383, "bond_order": 0.17, "charge": -0.72, "hydrogen_bonds_accepted": 1, "angle_from_the_leaving_atom": 164}], "other_changing_bonds": [{"atoms": "F7–H12", "length_ang": 1.817, "bond_order": 0.06}]}, {"from": "the reactants' complex", "to": "an adduct", "point": "saddle 3", "what": "Between the two ends of its descents, Ge2–F7 forms.", "unstable_mode_per_cm": "65i", "that_mode_mostly_changes": ["Ge2–F7"], "free_energy_at_25_C_kJ_per_mol": {"ωB97M-V": 59.3, "PBE0-D3(BJ)": 58.2, "r²SCAN-D4": 48.9, "LC-ωPBE-D3(BJ)": 62.3, "ωB97M-V in C-PCM": 53.7}, "energy_without_thermal_terms_by_ωB97M-V_kJ_per_mol": -24.1, "centre": "Ge2", "centre's_charge": 0.91, "centre's_neighbours": [{"atoms": "Ge2–O5", "group": "O(Ge), which leaves", "length_ang": 1.842, "bond_order": 0.7, "charge": -0.92, "hydrogen_bonds_accepted": 1}, {"atoms": "Ge2–O1", "group": "OH", "length_ang": 1.844, "bond_order": 0.69, "charge": -0.85, "hydrogen_bonds_accepted": 1, "angle_from_the_leaving_atom": 98}, {"atoms": "Ge2–Ge3", "group": "GeH₃", "length_ang": 2.442, "bond_order": 0.93, "charge": 0.26, "angle_from_the_leaving_atom": 109}, {"atoms": "Ge2–Ge4", "group": "GeH₃", "length_ang": 2.439, "bond_order": 0.93, "charge": 0.26, "angle_from_the_leaving_atom": 103}, {"atoms": "Ge2–F7", "group": "F", "length_ang": 2.625, "bond_order": 0.1, "charge": -0.75, "hydrogen_bonds_accepted": 2, "angle_from_the_leaving_atom": 165}]}, {"from": "an adduct", "to": "an adduct", "point": "saddle 4", "what": "Between the two ends of its descents, H22 moves from O9 to O1 and H24 moves from F7 to O9.", "unstable_mode_per_cm": "675i", "that_mode_mostly_changes": ["O9–H22", "O1–H22"], "free_energy_at_25_C_kJ_per_mol": {"ωB97M-V": 79.5, "PBE0-D3(BJ)": 76.9, "r²SCAN-D4": 61.1, "LC-ωPBE-D3(BJ)": 83.0, "ωB97M-V in C-PCM": 67.0}, "energy_without_thermal_terms_by_ωB97M-V_kJ_per_mol": -0.5, "centre": "Ge2", "centre's_charge": 0.96, "centre's_neighbours": [{"atoms": "Ge2–O5", "group": "O(Ge), which leaves", "length_ang": 1.931, "bond_order": 0.56, "charge": -0.95, "hydrogen_bonds_accepted": 1}, {"atoms": "Ge2–O1", "group": "OH₂", "length_ang": 1.901, "bond_order": 0.59, "charge": -0.74, "hydrogen_bonds_accepted": 0, "angle_from_the_leaving_atom": 89}, {"atoms": "Ge2–Ge3", "group": "GeH₃", "length_ang": 2.443, "bond_order": 0.93, "charge": 0.25, "angle_from_the_leaving_atom": 99}, {"atoms": "Ge2–Ge4", "group": "GeH₃", "length_ang": 2.438, "bond_order": 0.93, "charge": 0.25, "angle_from_the_leaving_atom": 96}, {"atoms": "Ge2–F8", "group": "F", "length_ang": 2.017, "bond_order": 0.35, "charge": -0.72, "hydrogen_bonds_accepted": 0, "angle_from_the_leaving_atom": 171}], "other_changing_bonds": [{"atoms": "O1–H22", "length_ang": 1.185, "bond_order": 0.45}, {"atoms": "F7–H24", "length_ang": 1.42, "bond_order": 0.21}, {"atoms": "O9–H22", "length_ang": 1.239, "bond_order": 0.4}, {"atoms": "O9–H24", "length_ang": 1.039, "bond_order": 0.63}]}], "net_reaction": {"about": "That bond's reaction with the neutral reagent, between separate molecules in the continuum with no explicit water, each at 1 mol/L but for water, which is pure. Against eight measured equilibria, ωB97M-V's net reactions are 28 kJ/mol (109%) too favourable for the four in which HF replaces a borate's OH, and 6 (47%) off on average for the rest. Against the NBS tables (Wagman et al., J. Phys. Chem. Ref. Data 11, Suppl. 2, 1982), ωB97M-V in SMD hydrates a lone HF 14 kJ/mol (43%) too weakly, and a water 4 kJ/mol (16%) too strongly, which by itself makes the side with HF too high.", "smiles": "F + [OH][Ge]([GeH3])([GeH3])[O][GeH3] >> [OH][GeH3] + [OH][Ge]([F])([GeH3])[GeH3]", "free_energy_at_25_C_kJ_per_mol": {"ωB97M-V": -38.5, "PBE0-D3(BJ)": -35.3, "r²SCAN-D4": -39.5, "LC-ωPBE-D3(BJ)": -34.8, "CCSD(T)": -31.4, "ωB97M-V in C-PCM": -32.2}, "energy_without_thermal_terms_by_ωB97M-V_kJ_per_mol": -30.9}, "other_saddles_or_held_points": {"about": "These are the structures' own B3LYP-D4 energies, with no thermal terms, above the reactants' complex. None is on the paths above.", "list": [{"between": ["the products' complex", "an adduct"], "is_a_saddle": false, "energy_kJ_per_mol": 46.8, "changing_bonds_ang": ["Ge–O 3.46"]}, {"between": ["the reactants' complex", "the products' complex"], "is_a_saddle": false, "energy_kJ_per_mol": 55.7, "changing_bonds_ang": ["Ge–F 3.37"]}, {"between": ["the products' complex", "an adduct"], "is_a_saddle": true, "energy_kJ_per_mol": 60.0, "changing_bonds_ang": ["O–H 1.25", "Ge–O 2.01", "O–H 1.68", "O–H 1.17"]}]}, "starts_in_the_search": 30920, "series": ["Ge–OGeH₃, with GeH₃ or OH on the centre, in which what changes is the number of OH groups on the centre", "Ge(GeH₃)₂(OH)–OGeH₃ with each etchant"], "structures_ang": {"the separate cluster": ["O 1.586 -0.625 1.327", "Ge 0.327 0.317 0.381", "Ge 1.008 0.355 -1.976", "Ge 0.019 2.385 1.636", "O -1.219 -0.607 0.584", "Ge -1.662 -2.216 -0.129", "H 1.967 -1.343 0.797", "H 1.579 -1.018 -2.381", "H -0.203 0.690 -2.867", "H 2.093 1.432 -2.166", "H 1.298 3.238 1.549", "H -0.282 2.057 3.111", "H -1.160 3.172 1.034", "H -3.175 -2.339 0.105", "H -0.875 -3.307 0.620", "H -1.300 -2.191 -1.625"], "the reactants' complex": ["O 0.188 -0.938 1.554", "Ge 1.072 0.257 0.511", "Ge 1.207 2.435 1.623", "Ge 3.086 -0.914 -0.232", "O -0.058 0.461 -0.925", "Ge 0.390 1.293 -2.489", "F -3.498 -1.656 0.751", "F -2.325 -0.258 2.154", "O -1.782 -1.659 -1.430", "O -0.035 -3.296 0.106", "O -2.243 1.755 0.305", "H -0.719 -0.638 1.815", "H 2.569 2.574 2.329", "H 0.080 2.571 2.664", "H 1.069 3.545 0.564", "H 2.779 -1.672 -1.536", "H 4.214 0.103 -0.486", "H 3.530 -1.907 0.857", "H -0.385 2.619 -2.511", "H -0.056 0.336 -3.603", "H 1.912 1.509 -2.468", "H -2.966 -1.018 1.422", "H -1.191 -0.893 -1.243", "H -2.444 -1.643 -0.708", "H -0.640 -2.903 -0.559", "H 0.096 -2.539 0.722", "H -1.517 1.366 -0.227", "H -2.332 1.114 1.042"], "saddle 1": ["O 0.151 -1.596 0.332", "Ge -0.288 0.009 -0.432", "Ge 0.173 1.892 1.060", "Ge 0.363 0.055 -2.792", "O -2.133 -0.167 -0.330", "Ge -3.194 -1.212 -1.406", "F 2.452 -0.467 -0.145", "F -3.021 0.217 1.881", "O 3.102 -0.226 2.365", "O -1.054 -1.664 2.830", "O 3.726 1.562 -1.129", "H 1.134 -1.563 0.315", "H 0.371 1.381 2.499", "H 1.438 2.634 0.596", "H -1.023 2.864 1.027", "H 1.138 -1.229 -3.135", "H -0.896 0.148 -3.676", "H 1.251 1.284 -3.044", "H -4.174 -1.892 -0.442", "H -2.257 -2.199 -2.114", "H -3.890 -0.256 -2.385", "H -2.661 0.070 0.933", "H 2.368 0.255 2.775", "H 2.842 -0.305 1.406", "H -1.770 -1.023 2.668", "H -0.570 -1.686 1.972", "H 3.199 2.331 -0.867", "H 3.223 0.783 -0.761"], "intermediate 1": ["O 0.029 -1.682 0.336", "Ge 0.084 -0.010 -0.428", "Ge 0.248 1.899 1.094", "Ge 0.334 0.082 -2.856", "O -1.948 -0.055 -0.409", "Ge -2.958 -1.400 -1.165", "F 2.142 -0.244 -0.320", "F -2.874 0.532 1.710", "O 2.927 -0.508 2.249", "O -1.426 -1.472 2.730", "O 3.768 1.752 -1.058", "H 0.939 -2.002 0.446", "H 0.317 1.403 2.551", "H 1.539 2.676 0.770", "H -0.956 2.843 0.926", "H 0.900 -1.257 -3.366", "H -1.009 0.370 -3.552", "H 1.330 1.208 -3.192", "H -3.339 -2.356 -0.029", "H -2.042 -2.041 -2.212", "H -4.176 -0.700 -1.783", "H -2.375 0.243 0.550", "H 2.209 -0.086 2.744", "H 2.657 -0.410 1.308", "H -2.002 -0.720 2.448", "H -0.866 -1.624 1.938", "H 3.387 2.536 -0.636", "H 3.161 1.021 -0.795"], "held point 1": ["O 0.029 -1.682 0.336", "Ge 0.084 -0.010 -0.428", "Ge 0.248 1.899 1.094", "Ge 0.334 0.082 -2.856", "O -1.948 -0.055 -0.409", "Ge -2.958 -1.400 -1.165", "F 2.142 -0.244 -0.320", "F -2.874 0.532 1.710", "O 2.927 -0.508 2.249", "O -1.426 -1.472 2.730", "O 3.768 1.752 -1.058", "H 0.939 -2.002 0.446", "H 0.317 1.403 2.551", "H 1.539 2.676 0.770", "H -0.956 2.843 0.926", "H 0.900 -1.257 -3.366", "H -1.009 0.370 -3.552", "H 1.330 1.208 -3.192", "H -3.339 -2.356 -0.029", "H -2.042 -2.041 -2.212", "H -4.176 -0.700 -1.783", "H -2.375 0.243 0.550", "H 2.209 -0.086 2.744", "H 2.657 -0.410 1.308", "H -2.002 -0.720 2.448", "H -0.866 -1.624 1.938", "H 3.387 2.536 -0.636", "H 3.161 1.021 -0.795"], "the products' complex": ["O 0.191 1.590 -1.132", "Ge 1.063 0.144 -1.750", "Ge 3.223 0.040 -0.601", "Ge -0.419 -1.750 -2.231", "O -0.477 -0.428 2.205", "Ge 0.601 -1.889 2.094", "F -2.351 1.478 -1.038", "F 1.514 0.703 -3.434", "O -2.670 -0.494 0.583", "O -2.220 3.097 1.079", "O 0.412 2.087 1.580", "H -0.816 1.518 -1.162", "H 4.154 1.092 -1.234", "H 3.028 0.341 0.893", "H 3.826 -1.363 -0.782", "H 0.390 -2.771 -3.051", "H -1.608 -1.238 -3.064", "H -0.921 -2.407 -0.938", "H 1.214 -1.966 0.689", "H -0.254 -3.134 2.394", "H 1.664 -1.638 3.172", "H -1.267 -0.488 1.606", "H -2.560 0.247 -0.084", "H -2.654 -1.309 0.060", "H -2.339 2.536 0.273", "H -1.324 2.844 1.387", "H 0.453 1.975 0.602", "H 0.146 1.185 1.885"], "saddle 2": ["O 0.725 0.534 -0.995", "Ge -0.869 0.649 0.071", "Ge -1.893 2.822 -0.343", "Ge -0.653 -0.477 2.221", "O -1.781 -0.609 -0.926", "Ge -2.155 -0.504 -2.699", "F 0.805 2.084 0.976", "F 1.864 -1.533 -1.087", "O 3.335 -1.494 1.133", "O -0.386 -2.978 -0.482", "O 2.987 1.156 2.111", "H 1.295 1.182 -0.524", "H -3.287 2.654 -0.979", "H -2.035 3.558 1.001", "H -0.993 3.638 -1.287", "H -1.787 -1.510 2.372", "H -0.765 0.568 3.345", "H 0.705 -1.189 2.308", "H -1.132 -1.385 -3.437", "H -2.041 0.970 -3.124", "H -3.587 -1.042 -2.860", "H 1.264 -0.458 -1.041", "H 2.849 -2.034 1.775", "H 2.793 -1.544 0.308", "H -0.991 -2.212 -0.607", "H 0.489 -2.585 -0.686", "H 3.092 0.246 1.762", "H 2.152 1.496 1.696"], "saddle 3": ["O 0.999 0.816 -0.670", "Ge -0.722 0.700 -0.020", "Ge -1.823 2.872 -0.205", "Ge -0.930 -0.642 2.007", "O -1.400 -0.422 -1.314", "Ge -1.460 -0.066 -3.095", "F 0.853 2.082 1.562", "F 3.197 -1.693 1.481", "O 2.098 -1.595 -0.633", "O -0.298 -2.864 -0.867", "O 2.649 0.735 2.862", "H 1.405 1.385 0.024", "H -0.857 3.901 -0.823", "H -3.082 2.770 -1.091", "H -2.243 3.353 1.197", "H 0.375 -1.399 2.304", "H -2.067 -1.670 1.821", "H -1.278 0.265 3.202", "H -2.827 -0.574 -3.579", "H -0.302 -0.836 -3.752", "H -1.310 1.455 -3.273", "H 2.699 -1.676 0.555", "H 1.284 -2.163 -0.670", "H 1.734 -0.661 -0.687", "H -0.653 -3.204 -0.032", "H -0.783 -2.011 -1.024", "H 1.946 1.233 2.354", "H 2.793 -0.093 2.367"], "saddle 4": ["O -0.104 1.096 -0.654", "Ge 0.361 -0.736 -0.855", "Ge 2.189 -1.175 -2.415", "Ge -1.312 -2.290 -0.003", "O 1.380 -0.609 0.781", "Ge 2.809 0.459 1.047", "F -3.150 2.229 0.911", "F -0.799 -0.589 -2.498", "O -0.805 1.859 1.533", "O -2.495 1.996 -1.569", "O -0.166 -0.368 2.934", "H -0.913 1.335 -1.183", "H 2.409 0.041 -3.339", "H 3.516 -1.491 -1.692", "H 1.813 -2.385 -3.296", "H -1.558 -3.411 -1.034", "H -0.909 -2.941 1.337", "H -2.640 -1.529 0.203", "H 3.181 1.132 -0.288", "H 2.420 1.511 2.104", "H 3.961 -0.428 1.557", "H -0.387 1.454 0.440", "H -0.709 1.084 2.146", "H -1.817 2.008 1.351", "H -2.826 2.082 -0.625", "H -3.039 1.303 -1.971", "H 0.423 -0.560 2.146", "H -0.828 -1.075 2.931"]}, "run_times": ["search by a learned potential (OrbMol-v2) plus a model of solvation, 3 runs (28 atoms): 572 to 1,385 s each on 32 vCPUs (AMD EPYC, Intel Xeon).", "convergence of saddles, with the descents to their ends, by B3LYP-D4 in C-PCM water, in PySCF, 17 runs (28 atoms): 447 to 2,580 s each on 16 vCPUs (AMD EPYC, Intel Xeon).", "relaxation of the lowest candidates by B3LYP-D4 in C-PCM water, in PySCF, 8 runs (28 atoms): 124 to 1,483 s each on 16 vCPUs (AMD EPYC, Intel Xeon).", "vibrations by B3LYP-D4 in C-PCM water, in PySCF, 10 runs (28 atoms): 736 to 2,852 s each on 32 vCPUs (AMD EPYC, Intel Xeon).", "def2-TZVPD single points in PySCF, in four functionals in SMD water, and in ωB97M-V also in C-PCM and a vacuum, 17 runs (28 atoms): 721 to 1,619 s each on 8 vCPUs (AMD EPYC, Intel Xeon).", "search by a learned potential (OrbMol-v2) plus a model of solvation, 5 runs (12 to 28 atoms): 44 to 1,091 s each on 16 vCPUs (AMD EPYC, Intel Xeon).", "relaxed scan of a bond by B3LYP-D4 in C-PCM water, in PySCF (28 atoms): 538 s on 16 vCPUs (AMD EPYC).", "relaxation of the lowest candidates by B3LYP-D4 in C-PCM water, in PySCF (16 atoms): 295 s on 8 vCPUs (AMD EPYC).", "vibrations by B3LYP-D4 in C-PCM water, in PySCF, 2 runs (12 to 16 atoms): 124 to 342 s each on 16 vCPUs (AMD EPYC).", "relaxation of the lowest candidates by B3LYP-D4 in C-PCM water, in PySCF, 7 runs (2 to 12 atoms): 12 to 145 s each on 4 vCPUs (AMD EPYC, Intel Xeon).", "vibrations by B3LYP-D4 in C-PCM water, in PySCF, 5 runs (2 to 12 atoms): 7 to 189 s each on 4 vCPUs (AMD EPYC, Intel Xeon).", "def2-TZVPD single points in PySCF, in four functionals in SMD water, and in ωB97M-V also in C-PCM and a vacuum, 6 runs (2 to 16 atoms): 11 to 403 s each on 4 vCPUs (AMD EPYC, Intel Xeon).", "search by a learned potential (OrbMol-v2) plus a model of solvation, 2 runs (2 to 6 atoms): 11 to 14 s each on 4 vCPUs (AMD EPYC)."]}